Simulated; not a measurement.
{"fragment": "CH3CH(CH3)OH", "formula": "C3H8O", "covered_by": "CO*, 10 in the cell, or 9.9 a nm²", "face": "Rh(111)", "about": "Part of a network of reactions for the thermal atomic layer deposition of Rh on itself. The slab was cut from the crystal at rev-vdW-DF2's lattice (a = 3.811 Å), and is 6.6 Å thick, with its lowest 50% of atoms held. In rev-vdW-DF2's tests of this slab with Cl, CO and an adatom, a finer k-mesh than the energies' moved an energy of adsorption by up to 0.01 eV (0.6%), a wider cell (where the site was the same) by 0.04 eV (2.1%), and more held layers by 0.06 eV (3.0%), where the percentages are of those energies' mean size. The clean slab has no moment in rev-vdW-DF2, but r²SCAN+rVV10 has a magnetic state that is 3 meV an atom lower, which isn't used.", "method": "Plane-wave PAW DFT in our DFT code. rev-vdW-DF2 made the structures and vibrations, from starts that learned potentials proposed, and r²SCAN+rVV10, optB88-vdW and RPBE are single points on those structures. optB88-vdW is close kin to rev-vdW-DF2, so their agreement shows little. RPBE has no dispersion, so it binds large fragments too weakly, to the slab and to each other. A star marks what is adsorbed. Energies are electronic, with no zero-point energy unless they say so. PET-MAD ran with D3 dispersion. The slab is Rh64, with its lowest 32 atoms held, in a cell of 1.01 nm² by 25 Å, with a dipole correction. Its k-mesh is 2×2 shifted for structures and 3×3 shifted for energies, which are extrapolated from a Gaussian smearing of 0.2 eV. Each energy had a search for lower electronic states. rev-vdW-DF2's also tested for a magnet, and the other methods have spin only where it found one. In a bond or a structure the slab's atoms are marked (s) and the layer's (l), and z is from the slab's highest atom under the layer alone. Atoms count as bonded within 1.22 times the sum of their covalent radii plus 0.1 Å, and hollows of different stacking aren't told apart. Wavenumbers are with the slab held still, so by the reduced mass the stretch of a bond to one of its atoms is too low, by up to about half where that atom is much the lighter. The layer is held still too, so the stretch of a heavy atom's bond to one of its light atoms can be several times too low. The layer's copies are spectators, and whatever the equation names is added to them. Every structure has that same count, which stay whole on the slab but are arranged anew, and its energy is taken against the layer alone, as its own search arranged it, which needn't be the lowest way. What is added can squeeze the spectators into the rest of a small cell, which can cost more than on a wide face at this coverage. Only a metal atom that is added, bare or in a complex, may bond to spectators, and not if one of its ligands is their like. Any other bond to one counts as another species, and so as another step. Whether such a layer would form, or last at a process's temperature, isn't tested here.", "the_layer_alone_in_rev-vdW-DF2": {"copies_by_their_bonds": {"C to 3 Rh": 6, "C to 2 Rh": 2, "C to 1 Rh": 2}}, "known_errors": ["Against 9 binding energies of H, O and small molecules on Ru, Rh and Ir, derived from measurements, the mean absolute error was 0.33 eV (29% of the mean size) in rev-vdW-DF2, 0.49 (43%) in r²SCAN+rVV10, 0.33 (29%) in optB88-vdW and 0.29 (25%) in RPBE. In rev-vdW-DF2, all of them were too strong. RPBE's error is mostly that of NH₃ and two alkanes, which it binds too weakly or not at all. In rev-vdW-DF2, 7 differences between them of over 0.2 eV (0.61 on average) were 25% off, and 100% had the right sign. So rev-vdW-DF2 missed our pass mark (0.2 eV and 25%, with differences under 50% off and 85% right in sign). Trends between faces are barely tested. No measured case had a halogen, a precursor or a large ligand, or was on Mo or a compound.", "That check is of clean faces. Among spectators only two values were checked, water's binding among O on Ru and CO's barrier to burning among O on Rh (with 0.44 of a layer, against the measured 0.5), and the mean absolute error was 0.18 eV (20% of the mean size) in rev-vdW-DF2, 0.33 (37%) in r²SCAN+rVV10, 0.18 (21%) in optB88-vdW and 0.27 (30%) in RPBE. These are too few for a pass.", "A lower arrangement may exist. A fragment that is no step's reactant has seldom had such a start.", "Of 161 random states and tops on covered faces, a search twice as long from another seed found one lower by over 0.1 eV for 29 (18%), by 1.12 eV at most, and only a higher one for 25. It found one for 1 of the 2 that had none.", "In 14 random cases with no spin in the narrower cells, VASP's r²SCAN+rVV10 gave the saddles' heights over their two ends within 0.008 eV of this program's on average (1.0% of their mean size), and 0.04 eV at worst."], "search": "The learned potential PET-MAD relaxed 72 starts, and then 32 changes to the lowest. Another learned potential relaxed the lowest again. DFT relaxed 5 of the proposed structures.", "reaction": "CH3CH(CH3)OH(g) → CH3CH(CH3)OH*", "its_energy_eV": {"covered": {"rev-vdW-DF2": -0.73, "r²SCAN+rVV10": -1.04, "signs": "differ, but only by RPBE's"}, "clean": {"rev-vdW-DF2": -0.83, "r²SCAN+rVV10": -1.03, "optB88-vdW": -0.9, "RPBE": 0.06}}, "rise_from_the_clean_face_eV": {"rev-vdW-DF2": 0.1, "r²SCAN+rVV10": -0.01, "optB88-vdW": 0.0, "signs": "too near zero to tell"}, "in_rev-vdW-DF2": {"bonded": "O to 1 Rh", "bonded_on_the_clean_face": "O to 1 Rh", "bonds_to_the_slab_Å": {"O11–Rh(s)": [2.26]}, "own_bonds_Å": {"C1–C5": 1.51, "C5–C7": 1.52, "C5–O11": 1.49}, "bader_charge_e": 0.17, "bader_charges_e": {"C1": 0.02, "C5": 0.39, "C7": 0.02, "O11": -1.03}, "work_function_eV": {"the_layer_alone": 7.07, "with_it": 6.12}, "wavenumbers_cm-1": "75 112 125 148 172 175 266 275 370 403 479 493 745 871 925 929 1065 1098 1147 1284 1320 1346 1362 1376 1419 1434 1444 1450 2888 2950 3006 3008 3016 3040 3062 3530", "to_the_nearest_spectators_Å": ["H12–O(l) 2.05", "H6–O(l) 2.21", "H2–O(l) 2.31"], "structure_Å": "C1 0.00 0.00 3.37; H2 -0.26 1.03 3.65; H3 0.44 0.02 2.35; H4 0.78 -0.38 4.05; C5 -1.20 -0.92 3.42; H6 -0.88 -1.97 3.49; C7 -2.15 -0.60 4.56; H8 -1.60 -0.70 5.51; H9 -2.53 0.43 4.48; H10 -3.00 -1.30 4.60; O11 -1.99 -0.81 2.15; H12 -2.85 -1.24 2.36; Rh(s) -1.80 -0.95 -0.10; O(l) -4.48 -2.47 2.48; O(l) 0.96 -2.60 2.44; O(l) -1.87 2.17 2.45"}, "run_times": ["a search for a fragment's layers with the learned potential PET-MAD (104 atoms): 1,546 s on 16 vCPUs (AMD EPYC).", "anneals by molecular dynamics, and relaxations with a learned potential, and not DFT (84 atoms): 80 s on one shared H100.", "relaxations with a learned potential, and not DFT, 2 runs (84 to 96 atoms): 2 s each on one shared H100.", "rev-vdW-DF2 relaxation of a slab in our DFT code, 9 runs (84 to 96 atoms): 51 to 637 s each on 16 vCPUs (AMD EPYC, Intel Xeon).", "rev-vdW-DF2 single point on a slab in our DFT code, with a search for lower electronic states, 3 runs (84 to 96 atoms): 80 to 307 s each on 16 vCPUs (AMD EPYC, Intel Xeon).", "a search for a fragment's poses with the learned potential PET-MAD (76 atoms): 473 s on 16 vCPUs (AMD EPYC).", "a search for a fragment's poses among spectators with the learned potential PET-MAD (96 atoms): 441 s on 16 vCPUs (AMD EPYC).", "r²SCAN+rVV10 single point on a slab in our DFT code, with a search for lower electronic states, 2 runs (84 to 96 atoms): 171 to 317 s each on 16 vCPUs (AMD EPYC, Intel Xeon).", "optB88-vdW single point on a slab in our DFT code, with a search for lower electronic states, 2 runs (84 to 96 atoms): 48 to 99 s each on 16 vCPUs (AMD EPYC).", "RPBE single point on a slab in our DFT code, with a search for lower electronic states, 2 runs (84 to 96 atoms): 43 to 53 s each on 16 vCPUs (AMD EPYC).", "rev-vdW-DF2 force constants of an adsorbate by finite differences in our DFT code, 2 runs (96 atoms): 1,162 to 1,732 s each on 16 vCPUs (Intel Xeon)."]}